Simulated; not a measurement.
{"formula": "Eu6PoO12", "space_group": "R-3", "property": "refractive index and optical absorption", "method": {"name": "r²SCAN by independent particles, moved to HSE06's gap, without excitons, local fields, phonons or spin–orbit coupling", "program": "dft", "known_error": "We have no test on magnets, and in our tests on 54 other crystals with direct gaps over 1.2 eV, it missed the refractive index measured below the gap by 3% on average."}, "notes": ["Spin–orbit coupling, which is left out, splits a partly filled f shell, and may change the gap and this spectrum markedly.", "The onsets share the error of HSE06's gap. We have no test on trivalent europium, whose empty 4f level may set the gap, and in our tests on three chalcogenides of divalent europium, whose gaps start from 4f levels, HSE06 was 1 to 1.5 eV narrower than the measured gap.", "The remaining notes are on the crystal's structure and ground state.", "Nearly all the compounds of Po from which the hull is built are copies of like elements' compounds, so a missing competing phase is likelier than usual.", "r²SCAN puts Eu's filled 4f levels too high, which narrows the gap of a compound of divalent Eu or closes it, and its volume can be 5% too small. It also binds trivalent Eu too weakly, by about 0.6 eV for each Eu atom beyond its usual error, in our test against measurement.", "Beside the open 4f shell of trivalent Ce, Eu or Yb, the gap in r²SCAN usually opens at the 4f levels, and was 4 to 8 times too narrow in our tests on five oxides.", "r²SCAN can choose the wrong magnetic order, or give one to a crystal that really has none."], "caution": "Some of these results are doubtful; see the notes after them.", "structure": {"cell": {"a": 10.035, "c": 9.635}, "sites": [["Eu", "18f", 0.0438, 0.2544, 0.6477], ["Po", "3a", 0, 0, 0], ["O", "18f", 0.0315, 0.2246, 0.4009], ["O", "18f", 0.0453, 0.1937, 0.8893]], "relaxed_in": "r²SCAN", "starting_structure": "a guess, made by putting other elements into another crystal's structure, with its cell estimated from like compounds, by learned potentials and a fit to DFT's volumes"}, "values": {"refractive_index_at_long_wavelengths": 2.2, "electronic_permittivity": 4.86, "refractive_index_at_589_nm": 2.46, "refractive_index_at_589_nm_by_polarisation": {"across c": 2.46, "along c": 2.47}, "birefringence_at_long_wavelengths": 0.058, "birefringence_at_589_nm": 0.015, "abbe_number": null, "onset_of_direct_absorption_at_1_per_μm_eV": 2.39, "onset_above_band_gap_eV": 0.15, "onset_of_direct_absorption_at_10_per_μm_eV": 2.47, "direct_absorption_at_589_nm_per_μm": 0, "efficiency_of_an_ideal_solar_cell_0.5_μm_thick_by_direct_absorption_percent": 14.5}, "ground_state": {"method": "r²SCAN", "program": "dft", "energy_above_hull_meV_per_atom": 0, "magnetic_order": "ferromagnetic"}, "notes_on_the_results": {"notes": ["Every transition is moved up by 2.08 eV, which makes the least direct gap 2.25 eV, as in HSE06. That is also its band gap.", "The transition across r²SCAN's least direct gap, at Γ, is forbidden or nearly so: its Kane energy 2|p|²/m is under 0.01 eV. No transition at that point up to 3.0 eV higher has a mean Kane energy of 1 eV.", "The polarisations' onsets lie close together: their spread, from where one reaches 1 per μm to where all do, is 0.03 eV.", "Up to 9 eV, the mean ε₂, smoothed by 0.1 eV, has peaks of 3.5 at 3.0 eV, 2.0 at 4.2 eV and 2.8 at 5.6 eV.", "The mean index rises by 0.3002 from 656 to 486 nm, for an Abbe number of 4.9, which doesn't count, since the crystal absorbs at or near those wavelengths.", "Sunlight (AM1.5G) offers 9.8 mA/cm² above the band gap of 2.25 eV, of which a film 500 nm thick on a mirror, with no reflection at its front, absorbs 8.1. With only the radiative loss of a perfect absorber with that gap, a film's efficiency would be 14.5%. That is as uncertain as the absorption near the edge.", "The shift exceeds the gap that it corrects, so the strength of the absorption near the edge is uncertain. Where that absorption is strong, the index is uncertain too, even at long wavelengths. In a magnet one shift for all transitions is crude, and those within an ion's own shell, which colour many such crystals, are missing. With Po, spin–orbit coupling could lower the edge by anything from almost nothing to about 1.2 eV, and no value from this spectrum is corrected for that. If p, d or f levels of Po form a band edge, spin–orbit coupling mixes them, which can brighten a weak or forbidden transition, though not one that parity forbids. r²SCAN misplaces the f levels of Eu, so the transitions from or to them are unreliable.", "The remaining notes are on the crystal's structure and ground state.", "Its Eu has a moment of about 6 μB, which marks it as trivalent, or nearly so. The real trivalent ion has no moment in its ground state, since its orbital moment, which is left out here, cancels its spin. r²SCAN also puts its one empty majority-spin 4f level at or just above the Fermi level, which closes any real gap or makes it far too narrow."]}, "run_times": {"this_property": ["HSE06 single point with band energies (19 atoms, 28 k-points, bands at 3 k-points, spin-polarised): 73 s on 16 vCPUs (AMD EPYC).", "r²SCAN single point with independent-particle optics, 2 runs (19 atoms, 192 k-points, spin-polarised): 52 s (1 k-point for the optics, 95 empty bands) and 27 min (132 empty bands, k·p interpolation between the k-points) on 16 vCPUs (AMD EPYC).", "Together these used 7.7 vCPU-hours."]}}